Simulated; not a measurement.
{"defect": "one of the stack's own As–As bonds", "passivant": "F", "place": "1.2 Å into the In₀.₅Ga₀.₅As from interface 2, the lower As-terminated (001) face of In₀.₅Ga₀.₅As under Al₂O₃", "stack": "Al₂O₃ on As-terminated In₀.₅Ga₀.₅As(001)", "series": ["the passivants of one bond (at As7–As8, one of the stack's own As–As bonds) in a stack of Al₂O₃ on As-terminated In₀.₅Ga₀.₅As(001), by the passivant"], "model": "The clean cell has 247 atoms and is 11.8 × 11.7 Å in the plane. It repeats 20 Å of In₀.₅Ga₀.₅As and 12 Å of amorphous Al₂O₃, with no vacuum. The cell is a periodic stack of 20 Å of In₀.₅Ga₀.₅As(001), at its own r²SCAN lattice in the plane, and 12 Å of amorphous Al₂O₃, of about 3.2 g/cm³. The alloy is ordered, with In and Ga in alternate planes that are normal to the interface. The channel's two faces have 13 As–Al and 4 As–H bonds, and 4 As–As between their own atoms. The film has just enough oxygen to close every shell. The learned potentials NEP89 and PET-MAD melted the film and cooled it over about 110 ps, with restraints that kept the faces' chosen bonds, the layers and a small dipole, and kept it from crystallising. It was chosen from several such quenches for a clean gap and a weak field in the channel, in r²SCAN. r²SCAN made and undid 12 defects in it, to let it settle, and relaxed its atoms and its period. A real interface has many local structures, and this is only one model. Its faces' As was allowed to bond to the film's metal but not to O, which sets a large dipole. Seven As atoms there are threefold. In HSE06 the film's bands, and probably its defects' levels with them, lie 1.7 eV lower against the channel than on a cation-terminated (001) face, and the barrier for electrons is 1.1 eV in place of 2.8. Measured barriers are nearer the latter.", "method": "Plane-wave PAW DFT in our DFT code, with waves that fade out about a cutoff of 510 eV and end at 561, the one k-point (¼, ¼, ¼) and 0.01 eV of Gaussian smearing. The meta-GGA r²SCAN and the screened hybrid HSE06 each relaxed all the atoms, at a fixed lattice. The learned potential PET-MAD, which knows no charge, relaxed 40 starts of the bare defect and 50 with the passivant, and proposed their forms. Rough neutral single points, and then the relaxed states' orbitals, suggested which charges could be stable with the Fermi level between about -1.6 and 1.9 eV on HSE06's scale below. No charge past ±4 was tried, nor past ±2 in a cell that differs from the clean one only by an O atom or an added H. r²SCAN relaxed the likeliest forms, and any that were built by rule, with the charge +2, +1, 0, −1 or −2 when bare and +1, 0 or −1 with the passivant. In each charge that the bare defect or the passivated one held, it also relaxed any new form among the lowest two that another learned potential found from those forms and 32 or more distortions. For the bare and the passivated defect that search had two rounds, whose starts and forms are counted together, repeats included. The second had more and other distortions, and handed up to twice as many forms to r²SCAN. The search also started again from lower forms that other searches of this cell had reached. HSE06 relaxed the lowest of them, and further starts. Each charge's lowest state was then solved again with a free spin and a search for lower electronic states. A charge counts only if it stays at the defect, and its periodic images are removed by this study's own solution of Komsa and Pasquarello's model for layered dielectrics. The single points are only of the charges that HSE06 holds. So small a cell can't show a shallow level. A layer's band edges are calculated apart, in the same functional on a k-mesh, and lined up by the potential at its inner atoms. They are the bulk material's, and lack a thin layer's confinement, though a monolayer's are those of the lone sheet. A crystal's have r²SCAN's shift from spin–orbit coupling, which nothing else has, and a glass's lie in the tails of its bands. No energy has vibrations or temperature.", "known_errors": "Against 10 measured activation energies of H₂'s reaction with dangling bonds and of the H's loss, with zero-point terms, HSE06 was 0.35 eV off on average (16% of their size). That missed our marks, but beat predicting no change between like cases. The others' mean misses were: HISS 0.36 eV (17%), r²SCAN 0.39 eV (18%). At the Si and Ge of a channel, its barriers counted from H₂ in the gas were on average 0.33 eV too low (21%), and its energies to free an H atom 0.48 eV too high (18%). Some of the measured barriers count from H₂ dissolved in the oxide, which could move that first error by 0.1 eV (6%) either way. Those are all in Si, SiGe, SiC or SiO₂, and no other material's, passivant's or step's energy was checked. r²SCAN's anharmonic X–H stretches were on average 2.6% from 12 measured ones, some of them on free surfaces. That failed our check, as it did no better between like cases than predicting no change. Against 10 measured levels of dangling bonds at Si and SiC under SiO₂, HSE06 was 0.58 eV off on average (28% of the gap). That failed our check, as it did no better between like cases than predicting no change. On Si its +1/0 levels were on average 0.31 eV too low (28%), and its 0/−1 levels 0.13 eV too high (12%). On SiC those of a C adatom over a second-layer C, which may not be the measured centre, were 2.01 eV too high (62%). Against 46 measured levels of main-group defects in bulk crystals, placed in the middle of such stacks' channels, HSE06 gave a value for 43, and was 0.13 eV off on average (7% of the gap). That missed our marks, but beat predicting no change between like cases. Against 24 measured levels of transition metals placed likewise, HSE06 was 0.18 eV off on average (13% of the gap). That passed our check. Against 9 measured levels in insulators, which are less surely assigned, HSE06 gave a value for 7, and was 0.54 eV off on average (8% of the insulator's calculated gap), mostly too low. That missed our marks, but beat predicting no change between like cases. Against 36 measured valence offsets at insulators, HSE06 was 0.73 eV off on average (36% of their size), mostly too low. That missed our marks, but beat predicting no change between like cases. HSE06's isotropic hyperfine couplings were a median of 22% from 9 measured ones. That missed our marks, but beat predicting no change between like cases. This stack's HSE06 barrier for holes from In₀.₅Ga₀.₅As into amorphous Al₂O₃, as a mean over its interfaces, is 1.17 eV (44%) over one laboratory's measurement. This stack's HSE06 barrier for electrons from the valence edge of In₀.₅Ga₀.₅As into amorphous Al₂O₃, as a mean over its interfaces, is 1.76 eV (52%) under the median of 2 laboratories' measurements. A 4×4 k-mesh moved r²SCAN's formation energies of seven defects by up to 0.03 eV (about 1%) in a stack on Si that is 12 Å wide, and a Si vacancy's by 0.18 eV (about 5%) in one of 11 Å. The search for forms had one round unless the method says two, and it can miss a lower one, above all in a glass. After one round, a harder search put some charge over 0.1 eV lower in r²SCAN in 18 of 70 random defects, by 0.55 eV on average (19% of those formation energies) and up to 1.3. After two, a third round did so in 8 of 50 others, by 0.47 eV on average (23% of those formation energies) and up to 1.0. A state with fewer than two unpaired electrons had our DFT code's light search for lower electronic states, and its standard one lowered none of 180 such states. In 139 defects, VASP's r²SCAN levels on the same structures differed by 0.02 eV on average (0.8% of the first layer's HSE06 gap). In 73 cases drawn at random, a wider search from another seed found a passivated form over 0.1 eV lower in r²SCAN for 21, by up to 3.44 eV (74% of its binding energy). In 69 cases, VASP's r²SCAN binding energy on the same structures differed by 0.03 eV on average (0.5%).", "notes": ["In HSE06's charge +1 the passivant has left the defect's own atoms, and bonds to Al115 and Al147.", "In HSE06's charge 0 the passivant has left the defect's own atoms, and bonds to Al115.", "In HSE06's charge −1 the passivant has left the defect's own atoms, and bonds to Al115 and Al142.", "In HSE06's charge +1 the named bond is still whole, and another has broken.", "The lone interstitial: In HSE06's charge +1 it brings the new bonds As51–F248 and Ga60–F248. In HSE06's charge −1 it brings the new bonds Ga26–F248 and In29–F248.", "Bare: In r²SCAN charge 0 lies 0.49 eV lower, by its relaxation alone, once the clean stack itself has rebonded, which isn't counted here.", "Bare: In HSE06 these atoms have left their sites in the clean stack, by up to 1.9 Å: in charge +1, As8. The energies and levels of such a charge include that rearrangement.", "Bare: At a level outside the gap of In₀.₅Ga₀.₅As, one of the two charges would in time give its carrier to those bands. It stays at the defect here, since this thin cell's gap is wider or its own atoms hold it.", "With the passivant: In HSE06 these atoms have left their sites in the clean stack, by up to 2.5 Å: in charge +1, As5; in charge 0 and −1, As8. The energies and levels of such a charge include that rearrangement.", "With the passivant: In HSE06's charge 0 and −1 one of the stack's own H atoms has left its bond (As8–H108), which makes another defect. Its energy and levels include that reaction.", "The interstitial F that some binding energies count from isn't at the named place in every charge. In HSE06 its charge −1 lies 6.7 Å into the In₀.₅Ga₀.₅As."], "conventions": "Edges, levels and orbitals count from each functional's own valence edge of In₀.₅Ga₀.₅As, where that layer comes nearest to the bare defect, though a lone interstitial inside that layer counts from the edge at its own place. A built-in field makes that edge vary with depth, which moves any energy that changes the charge. A binding energy is what it takes to remove the passivant, and a reaction energy is negative where passivation gives energy off. An energy at an edge or at mid-gap has the Fermi level there in In₀.₅Ga₀.₅As, and each defect in its lowest held charge. Atoms keep their numbers in the clean stack, added ones follow those, and z runs across the layers. Each near atom is at its periodic image nearest the defect, so a bond may cross the cell's edge. An IAO charge is an atom's charge in our DFT code's intrinsic atomic orbitals.", "band_edges_eV": {"HSE06": {"In₀.₅Ga₀.₅As": {"valence": 0.0, "conduction": 0.52}, "amorphous Al₂O₃": {"valence": -3.58, "conduction": 1.86}}, "HISS": {"In₀.₅Ga₀.₅As": {"valence": 0.0, "conduction": 0.84}, "amorphous Al₂O₃": {"valence": -4.18, "conduction": 2.33}}, "TASK": {"In₀.₅Ga₀.₅As": {"valence": 0.0, "conduction": 0.83}, "amorphous Al₂O₃": {"valence": -3.32, "conduction": 2.8}}, "r²SCAN": {"In₀.₅Ga₀.₅As": {"valence": 0.0, "conduction": 0.19}, "amorphous Al₂O₃": {"valence": -2.95, "conduction": 1.43}}, "G₀W₀ from HSE06, in the bulk crystal, on HSE06's scale, with no like correction to the defect's levels": {"known_error": "G₀W₀'s edges aren't shown to be better than the hybrids'. It has no vertex terms or vibrations, its gap of Si is 1.41 eV, or 26% over the 1.12 measured at room temperature, and a start from r²SCAN made seven crystals' gaps 6 to 15% narrower.", "In₀.₅Ga₀.₅As": {"valence": -0.53, "conduction": 0.14}}}, "binding_energy_eV": {"against a free F atom": {"with both in charge +1": {"HSE06": 5.3, "HISS": 5.48, "r²SCAN": 5.49}, "at the valence edge": {"HSE06": 5.08, "HISS": 5.42, "r²SCAN": 5.21}, "at mid-gap": {"HSE06": 4.94, "r²SCAN": 5.3}, "at the conduction edge": {"HISS": 5.49}}, "against interstitial F, as found at one place 8.6 Å into the In₀.₅Ga₀.₅As": {"at the valence edge, where HSE06 gives that the charge +1": {"HSE06": 2.34}}}, "reaction_energy_at_mid-gap_eV": {"exchanging atoms with F₂ molecules": {"HSE06": -4.16, "HISS": -4.42}}, "effect on the gap of In₀.₅Ga₀.₅As": {"bare, it is neutral across the gap; with the passivant, it has a deep level in the gap": ["HSE06", "HISS", "TASK"], "bare, it is neutral across the gap; with the passivant, it has the charge −1 across the gap, as a fixed charge or an ionised acceptor": ["r²SCAN"]}, "lowest_held_charges_as_the_Fermi_level_rises_through_that_gap": {"bare": {"HSE06": ["0"], "HISS": ["0"], "TASK": ["0"], "r²SCAN": ["0"]}, "passivated": {"HSE06": ["+1", "−1"], "HISS": ["+1", "−1"], "TASK": ["+1", "−1"]}}, "charge_transition_levels_eV": {"bare": {"+1/0": {"HSE06": -0.22, "HISS": -0.06, "r²SCAN": -0.4}}, "passivated": {"0/−1, which are never the lowest together in HSE06": {"HISS": 0.28, "TASK": -0.04, "r²SCAN": -0.14}}}, "agreement_of_the_functionals": {"spread_of_the_binding_energy_at_mid-gap": "0.36 eV, or 7% of HSE06's binding energy", "all_give_the_reaction_with_the_elements_one_sign": true}, "bare_at_mid-gap_in_HSE06": [{"charge": "0", "net_spin_moment_mu_B": 0, "atoms": [{"atom": "As7", "bonds_angstrom": {"As8": 2.475, "Ga16": 2.569, "Al111": 2.6, "In15": 2.836}, "bond_angles_degrees": [94.3, 98.6, 104.3, 104.7, 110.6, 138.1], "iao_charge": -0.18, "iao_charge_in_the_clean_stack": -0.18}, {"atom": "As8", "bonds_angstrom": {"H108": 1.504, "As7": 2.475, "Ga14": 2.568, "In11": 2.662}, "bond_angles_degrees": [97.5, 102.7, 106.3, 114.2, 116.5, 117.3], "iao_charge": 0.1, "iao_charge_in_the_clean_stack": 0.1}], "distances_across_the_defect_angstrom": {"As7–As8": 2.47}, "largest_move_of_a_host_atom_angstrom": {"within 5 Å": 0.01, "beyond": 0.0}, "included_correction_for_periodic_images_eV": 0.0}], "passivated_in_HSE06": [{"charge": "+1", "net_spin_moment_mu_B": 0, "atoms": [{"atom": "F248", "bonds_angstrom": {"Al115": 1.845, "Al147": 1.896}, "bond_angles_degrees": [94.3], "iao_charge": -0.5}, {"atom": "As7", "bonds_angstrom": {"As8": 2.456, "Ga16": 2.569, "Al111": 2.635, "In15": 2.818}, "bond_angles_degrees": [90.0, 97.6, 99.3, 104.6, 113.2, 143.6], "iao_charge": -0.18, "iao_charge_in_the_clean_stack": -0.18}, {"atom": "As8", "bonds_angstrom": {"H108": 1.505, "As7": 2.456, "Ga14": 2.528, "In11": 2.652}, "bond_angles_degrees": [97.7, 101.7, 110.0, 110.2, 111.3, 122.6], "iao_charge": 0.1, "iao_charge_in_the_clean_stack": 0.1}, {"atom": "As5", "bonds_angstrom": {"As4": 2.47, "Ga14": 2.574, "In13": 2.683}, "bond_angles_degrees": [94.7, 106.8, 107.8], "iao_charge": -0.14}, {"atom": "Al115", "bonds_angstrom": {"O127": 1.742, "O112": 1.776, "O175": 1.776, "F248": 1.845}, "bond_angles_degrees": [80.1, 96.1, 97.4, 115.1, 121.0, 123.7], "iao_charge": 1.36, "iao_charge_in_the_clean_stack": 1.07}, {"atom": "Al147", "bonds_angstrom": {"O112": 1.819, "O193": 1.853, "O205": 1.86, "O241": 1.874, "F248": 1.896}, "iao_charge": 1.4, "iao_charge_in_the_clean_stack": 1.13}], "distances_across_the_defect_angstrom": {"As7–As8": 2.46}, "new_bonds_angstrom": {"As4–As5": 2.47, "Al115–F248": 1.85, "O137–Al138": 2.11, "Al147–F248": 1.9, "O204–Al216": 2.27}, "broken_bonds_angstrom": {"As5–Al115": 3.58, "As5–Al147": 3.82}, "largest_move_of_a_host_atom_angstrom": {"within 5 Å": 2.62, "beyond": 0.43}, "included_correction_for_periodic_images_eV": 0.03}, {"charge": "0", "net_spin_moment_mu_B": 1, "atoms": [{"atom": "F248", "bonds_angstrom": {"Al115": 1.715}, "iao_charge": -0.57}, {"atom": "As7", "bonds_angstrom": {"H108": 1.516, "Ga16": 2.502, "Al111": 2.562, "In15": 2.745}, "bond_angles_degrees": [88.2, 92.4, 95.1, 108.0, 116.8, 134.8], "iao_charge": -0.15, "iao_charge_in_the_clean_stack": -0.18}, {"atom": "As8", "bonds_angstrom": {"As1": 2.502, "Ga14": 2.548, "In11": 2.672}, "bond_angles_degrees": [92.8, 104.0, 104.6], "iao_charge": -0.14, "iao_charge_in_the_clean_stack": 0.1}, {"atom": "As5", "bonds_angstrom": {"Ga14": 2.452, "Al147": 2.496, "In13": 2.703}, "bond_angles_degrees": [115.7, 118.0, 125.7], "iao_charge": -0.1}, {"atom": "Al115", "bonds_angstrom": {"F248": 1.715, "O175": 1.789, "O127": 1.804, "O112": 1.806}, "bond_angles_degrees": [89.4, 94.9, 95.8, 97.2, 112.2, 151.6], "iao_charge": 1.27, "iao_charge_in_the_clean_stack": 1.07}, {"atom": "H108", "bonds_angstrom": {"As7": 1.516}, "iao_charge": 0.0, "iao_charge_in_the_clean_stack": 0.01}], "distances_across_the_defect_angstrom": {"As7–As8": 4.54}, "new_bonds_angstrom": {"As1–As8": 2.5, "As7–H108": 1.52, "Al115–F248": 1.71}, "broken_bonds_angstrom": {"As5–Al115": 3.39, "As7–As8": 4.54, "As8–H108": 3.16}, "largest_move_of_a_host_atom_angstrom": {"within 5 Å": 2.29, "beyond": 0.36}, "hirshfeld_spins": {"As5": 0.71}, "hyperfine_couplings_MHz": [{"atom": "As5", "isotope": "As-75", "isotropic": 81.3, "principal_values": [-162.8, -155.1, 561.7]}, {"atom": "F248", "isotope": "F-19", "isotropic": 44.1, "principal_values": [24.6, 28.3, 79.4]}, {"atom": "As22", "isotope": "As-75", "isotropic": 41.6, "principal_values": [30.6, 31.6, 62.7]}, {"atom": "Ga14", "isotope": "Ga-69", "isotropic": -55.9, "principal_values": [-59.9, -54.9, -52.7]}], "localised_orbitals": [{"eV": 0.72, "spin": "down", "filling": 0.0, "share_on_the_near_atoms": 0.71, "largest_shares": {"As5": 0.58}}], "included_correction_for_periodic_images_eV": 0.0}, {"charge": "−1", "net_spin_moment_mu_B": 0, "atoms": [{"atom": "F248", "bonds_angstrom": {"Al115": 1.883, "Al142": 1.895}, "bond_angles_degrees": [91.8], "iao_charge": -0.53}, {"atom": "As7", "bonds_angstrom": {"H108": 1.517, "Ga16": 2.494, "Al111": 2.585, "In15": 2.742}, "bond_angles_degrees": [88.5, 92.7, 97.7, 108.1, 116.7, 134.3], "iao_charge": -0.14, "iao_charge_in_the_clean_stack": -0.18}, {"atom": "As8", "bonds_angstrom": {"As1": 2.499, "Ga14": 2.586, "In11": 2.673}, "bond_angles_degrees": [98.2, 102.8, 104.6], "iao_charge": -0.15, "iao_charge_in_the_clean_stack": 0.1}, {"atom": "As5", "bonds_angstrom": {"Al147": 2.432, "Ga14": 2.477, "In13": 2.658}, "bond_angles_degrees": [106.5, 107.6, 124.0], "iao_charge": -0.33}, {"atom": "Al115", "bonds_angstrom": {"O112": 1.814, "O175": 1.815, "O127": 1.838, "F248": 1.883}, "bond_angles_degrees": [77.3, 86.4, 86.8, 96.8, 101.0, 172.7], "iao_charge": 1.16, "iao_charge_in_the_clean_stack": 1.07}, {"atom": "H108", "bonds_angstrom": {"As7": 1.517}, "iao_charge": 0.0, "iao_charge_in_the_clean_stack": 0.01}], "distances_across_the_defect_angstrom": {"As7–As8": 4.51}, "new_bonds_angstrom": {"As1–As8": 2.5, "As7–H108": 1.52, "Al115–F248": 1.88, "O133–Al245": 2.05, "Al142–F248": 1.89}, "broken_bonds_angstrom": {"As5–Al115": 3.22, "As7–As8": 4.51, "As8–H108": 3.13}, "largest_move_of_a_host_atom_angstrom": {"within 5 Å": 2.26, "beyond": 0.37}, "included_correction_for_periodic_images_eV": 0.05, "near_atoms_angstrom": {"As5": [-0.46, -1.49, 0.37], "F248": [-1.37, 0.98, -1.06], "Al147": [-0.33, -2.08, -1.98], "Ga16": [2.41, 1.87], "Al115": [-2.7, -0.26, -1.58], "In13": [-2.68, -0.68, 1.58], "O112": [-1.46, -0.91, -2.74], "O227": [0.32, 2.1, -2.62], "Al142": [-1.46, 1.87, -2.73], "Ga14": [0.42, -3.43], "H107": [-3.35, 2.27, 0.23], "As7": [-0.65, 4.03, 0.26], "O175": [-3.13, 1.22, -2.54], "Al111": [0.2, 3.93, -2.17], "As2": [1.24, 0.09], "O127": [-3.86, -1.49, -2.29], "O176": [-1.68, 3.62, -2.75], "As8": [2.32, -4.32, 0.13], "As1": [4.17, -2.66, 0.42], "H108": [0.24, 5.17, 0.74], "In15": [-2.76, 5.27, 1.5], "In11": [3.11, 5.39, 1.67]}}], "higher_forms_with_the_passivant": {"charge +1": {"r²SCAN": [{"net_spin_moment_mu_B": 0, "new_bonds_angstrom": {"As1–As8": 2.53, "As7–H108": 1.52, "Al115–F248": 1.72}, "broken_bonds_angstrom": {"As2–In13": 3.16, "As5–Al115": 3.38, "As7–As8": 4.58, "As8–H108": 3.16}}, {"net_spin_moment_mu_B": 0, "new_bonds_angstrom": {"As1–H108": 1.51, "As8–As23": 2.51, "Al118–O183": 2.21, "Al182–F248": 1.72}, "broken_bonds_angstrom": {"As8–H108": 3.81, "Ga14–As23": 3.16}}, {"eV_higher": 0.77, "net_spin_moment_mu_B": 0, "new_bonds_angstrom": {"As1–As8": 2.5, "As7–F248": 2.1, "Al111–F248": 1.76}, "broken_bonds_angstrom": {"As7–As8": 5.71, "As7–Al111": 3.33}}, {"eV_higher": 1.36, "net_spin_moment_mu_B": 0, "new_bonds_angstrom": {"As1–As8": 2.48, "As7–F248": 1.82}, "broken_bonds_angstrom": {"As7–As8": 4.72}}, {"eV_higher": 2.13, "net_spin_moment_mu_B": 0, "new_bonds_angstrom": {"As2–O175": 1.89, "As6–Al118": 2.68, "Al115–F248": 1.87, "Al142–F248": 1.73}, "broken_bonds_angstrom": {"As2–Al188": 3.19, "Al111–O176": 2.62, "Al142–O175": 3.55, "O231–Al240": 2.67}}]}, "charge 0": {"HSE06": [{"eV_higher": 0.09, "net_spin_moment_mu_B": 1, "new_bonds_angstrom": {"As1–As8": 2.5, "As7–H108": 1.52, "Al115–F248": 1.85, "O133–Al245": 2.06, "Al142–F248": 1.98}, "broken_bonds_angstrom": {"As5–Al115": 3.13, "As7–As8": 4.49, "As8–H108": 3.11}}, {"eV_higher": 0.19, "net_spin_moment_mu_B": 1, "new_bonds_angstrom": {"As1–H108": 1.51, "Al182–F248": 1.71}, "broken_bonds_angstrom": {"As8–H108": 3.35}}], "r²SCAN": [{"eV_higher": 0.08, "net_spin_moment_mu_B": 1, "new_bonds_angstrom": {"As1–As8": 2.52, "As7–H108": 1.52, "Al115–F248": 1.86, "O133–Al245": 2.06, "Al142–F248": 1.97}, "broken_bonds_angstrom": {"As5–Al115": 3.13, "As7–As8": 4.49, "As8–H108": 3.11}}, {"eV_higher": 0.23, "net_spin_moment_mu_B": 1, "new_bonds_angstrom": {"As1–H108": 1.51, "Al182–F248": 1.72}, "broken_bonds_angstrom": {"As8–H108": 3.34}}, {"eV_higher": 0.53, "net_spin_moment_mu_B": 1, "new_bonds_angstrom": {"Al182–F248": 1.72}}, {"eV_higher": 2.0, "net_spin_moment_mu_B": 1, "new_bonds_angstrom": {"As1–As8": 2.51, "As7–F248": 1.82}, "broken_bonds_angstrom": {"As7–As8": 4.79}}]}, "charge −1": {"r²SCAN": [{"eV_higher": 0.13, "net_spin_moment_mu_B": 0, "new_bonds_angstrom": {"As1–As8": 2.51, "As2–Al115": 2.79, "As7–H108": 1.52, "In13–F248": 2.35, "Al115–F248": 1.72}, "broken_bonds_angstrom": {"As2–In13": 3.8, "As5–Al115": 3.58, "As7–As8": 4.59, "As8–H108": 3.19}}, {"eV_higher": 0.24, "net_spin_moment_mu_B": 0, "new_bonds_angstrom": {"As1–H108": 1.51, "Al182–F248": 1.71}, "broken_bonds_angstrom": {"As8–H108": 3.28}}, {"eV_higher": 0.42, "net_spin_moment_mu_B": 0, "new_bonds_angstrom": {"Al115–F248": 1.91, "O133–Al245": 2.08, "Al142–F248": 1.89}, "broken_bonds_angstrom": {"As5–Al115": 3.08}}, {"eV_higher": 0.61, "net_spin_moment_mu_B": 0, "new_bonds_angstrom": {"Al182–F248": 1.71}}, {"eV_higher": 0.7, "net_spin_moment_mu_B": 0, "new_bonds_angstrom": {"Al182–F248": 1.71}}, {"eV_higher": 0.82, "net_spin_moment_mu_B": 0, "new_bonds_angstrom": {"As1–As8": 2.51, "Al115–F248": 1.88, "O133–Al245": 2.06, "Al142–F248": 1.9}, "broken_bonds_angstrom": {"As5–Al115": 3.17, "As7–As8": 4.07}}]}}, "run_times": ["r²SCAN relaxation in our DFT code, 26 runs (247 to 248 atoms): 94 to 2,207 s each on 16 vCPUs (AMD EPYC, AMD EPYC 9755, Intel Xeon, Intel Xeon 6975P-C).", "search of the defect's forms with the learned potential PET-MAD, 7 runs (247 to 248 atoms): 143 to 406 s each on 16 vCPUs (AMD EPYC, Intel Xeon).", "r²SCAN single point with a search for lower states in our DFT code, 3 runs (247 atoms): 108 to 528 s each on 32 vCPUs (AMD EPYC, AMD EPYC 9755, Intel Xeon).", "r²SCAN rough single points on the proposed forms in our DFT code, 18 runs (247 to 248 atoms): 74 to 636 s each on 16 vCPUs (AMD EPYC, AMD EPYC 9755, Intel Xeon, Intel Xeon 6975P-C, Intel Xeon Platinum 8488C).", "relaxations with a learned potential, and not DFT, 19 runs (247 to 248 atoms): 4 to 21 s each on one shared H100.", "r²SCAN relaxation in our DFT code, 48 runs (247 to 248 atoms): 13 to 40 s each on one H100.", "HSE06 relaxation in our DFT code (247 atoms): 280 s on 32 vCPUs (AMD EPYC).", "HSE06 single point with a search for lower states in our DFT code (247 atoms): 54 s on one H200.", "HSE06 relaxation in our DFT code, 13 runs (247 to 248 atoms): 24 to 80 s each on one H100.", "HSE06 single point with a search for lower states in our DFT code, 10 runs (247 to 248 atoms): 54 to 100 s each on one H100.", "r²SCAN single point with a search for lower states in our DFT code, 10 runs (248 atoms): 15 to 24 s each on one H100.", "HISS single point with a search for lower states in our DFT code, 5 runs (247 to 248 atoms): 71 to 105 s each on one H100.", "HISS single point with a search for lower states in our DFT code (247 atoms): 81 s on one H200.", "TASK single point with a search for lower states in our DFT code, 5 runs (247 to 248 atoms): 15 to 22 s each on one H100.", "TASK single point with a search for lower states in our DFT code (247 atoms): 102 s on 32 vCPUs (AMD EPYC)."]}